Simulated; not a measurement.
{"formula": "FeThCl6", "space_group": "C2/c", "property": "Bader charges", "method": {"name": "r²SCAN+U+rVV10 (U = 2.5 eV on Fe), with Bader's analysis of the density", "program": "our DFT code", "known_error": "In our tests on over 100 crystals, our DFT code's and VASP's mean charges of an element differed by 0.01 e in the median, and by about 0.3 e at most, in perchlorates, where our DFT code's match a calculation with all the electrons."}, "notes": ["A Bader charge is not an oxidation state: in a salt it's usually smaller, and in an alloy it also counts how the atoms share the space.", "Our own script averages the atoms' charges, and gives any maximum of the density on a bond between two like atoms of a non-metal or metalloid to those atoms.", "The values leave out spin–orbit coupling.", "The remaining notes are on the crystal's structure and ground state.", "The crystal's structure is within 0.1 Å of space group P-31c.", "In our tests on five chlorides and bromides, the gap in r²SCAN with a U was up to 1.5 eV too narrow.", "r²SCAN+U+rVV10 can choose the wrong magnetic order, or give one to a crystal that really has none.", "With a U, an order of the d orbitals can distort a crystal far more than it really does."], "caution": "The crystal's structure or ground state is in some doubt; see the notes after the results.", "values": {"mean_charges_e": {"Fe": 1.36, "Th": 2.62, "Cl": -0.66}, "mean_basin_volumes_Å3": {"Fe": 10.9, "Th": 20.1, "Cl": 31.8}}, "structure": {"cell": {"a": 6.602, "b": 11.373, "c": 11.937, "beta": 90.33}, "sites": [["Fe", "4e", 0, 0.0009, 0.25], ["Th", "4e", 0, 0.663, 0.25], ["Cl", "8f", 0.1494, 0.1555, 0.6302], ["Cl", "8f", 0.1533, 0.1546, 0.1291], ["Cl", "8f", 0.1902, 0.4976, 0.6246]], "relaxed_in": "r²SCAN+U+rVV10 (U = 2.5 eV on Fe)", "starting_structure": "a calculated one, made by putting other elements into a structure from the Materials Project or the Crystallography Open Database and relaxing it with the learned potential PET-OMat"}, "ground_state": {"method": "r²SCAN+U+rVV10", "program": "our DFT code", "energy_above_hull_meV_per_atom": 76, "magnetic_order": "antiferromagnetic", "kind_of_order_is_decided_in_this_method": false}, "notes_on_the_results": {"notes": ["The remaining notes are on the crystal's structure and ground state.", "The crystal's relaxation began in space group P-31c with 16 atoms in the primitive cell, and didn't keep that symmetry.", "The magnetic order is undecided, since the lowest states are too close to rank with confidence.", "The gap depends on the order: in r²SCAN+U+rVV10 and on the same k-points, another state, with a net moment of 4.0 μB per formula unit, has a gap that is 0.05 eV narrower."]}, "run_times": {"this_property": ["Our DFT code, r²SCAN+U+rVV10 single point with Bader charges (16 atoms, 108 k-points, spin-polarised): 1.7 min on 16 vCPUs (Intel Xeon)."]}}